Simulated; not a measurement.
{"formula": "Hf2ZrIr", "space_group": "P4/mmm", "property": "orbital make-up of the electronic states", "method": {"name": "r²SCAN, with Löwdin's projections of the states", "program": "our DFT code", "known_error": "In our tests on 61 crystals, our DFT code and VASP agreed within 0.05 eV on a centre and 1 point on a share nine times in ten, but another choice of orbitals often changes a share by 10 to 60% of itself, and typically moves a centre by 0.1 eV, or by 0.3 for an early metal's d and 0.7 for a metal's p."}, "notes": ["Our DFT code projects the states on free atoms' orbitals, made orthogonal by Löwdin's method, and our own script averages over energy, so counts and shares are approximate.", "A shell's centre is the mean energy of the middle 80% of its filled states, over all its element's atoms, and its marks are the means around their 10% and 90% points. Its count includes its share of the bonds, so a formally empty shell has one too.", "Energies are from the Fermi level, and states are counted down to −12 eV, or −17 for Hf 5d and Zr 4d. A shell may have gaps between its marks, so its centre is a mean and needn't be a level. Weight in a distant band can pull a mark far out, and the centre too.", "Densities of states are of both spins, and are converged to about 5%, except beside narrow peaks and in dips. Those at the Fermi level are averaged over about 0.1 eV, so beside a steep edge they take in its tail.", "The rest of the states lies in shells that aren't named, such as most elements' outer s, or in no orbital, as between the atoms. Most metals' empty p shells aren't projected on, so their neighbours' counts and shares take in part of that weight.", "These states are calculated without spin–orbit coupling, which would split Hf 5d and Ir 5d."], "values": {"filled_shells": {"Hf 5d": {"electrons_per_atom": 2.9, "centre_eV": -2.31, "lower_mark_eV": -4.8, "upper_mark_eV": -0.3}, "Zr 4d": {"electrons_per_atom": 3.2, "centre_eV": -1.26, "lower_mark_eV": -3.1, "upper_mark_eV": -0.4}, "Ir 5d": {"electrons_per_atom": 8.0, "centre_eV": -3.46, "lower_mark_eV": -4.8, "upper_mark_eV": -1.5}}, "states_at_the_fermi_level_per_eV_per_atom": 0.8, "mean_states_per_eV_per_atom_in_ranges_from_the_fermi_level": {"−1.5 to 0 eV": 1.01, "−0.3 to 0 eV": 0.88, "0 to 0.3 eV": 0.89, "0 to 1.5 eV": 0.77}, "shares_at_the_fermi_level_percent": {"Hf 5d": 47, "Ir 5d": 19, "Zr 4d": 19, "the rest": 15}, "states_at_the_fermi_level_per_eV_per_atom_of_its_element": {"Hf 5d": 0.75, "Zr 4d": 0.61, "Ir 5d": 0.62}}, "structure": {"cell": {"a": 3.291, "c": 7.331}, "sites": [["Hf", "2g", 0, 0, 0.2825], ["Zr", "1c", 0.5, 0.5, 0], ["Ir", "1d", 0.5, 0.5, 0.5]], "relaxed_in": "r²SCAN", "starting_structure": "a calculated one from the Alexandria database"}, "ground_state": {"method": "r²SCAN", "program": "our DFT code", "energy_above_hull_meV_per_atom": 105, "magnetic_order": "none"}, "notes_on_the_results": {"notes": ["Within 1.5 eV of the Fermi level the density of states, per eV and atom and averaged over about 0.1 eV, is highest (1.61) at the upper end of that range. Within 1.5 eV of the Fermi level it is lowest (0.58) at +1.10 eV."]}, "run_times": {"this_property": ["Our DFT code, r²SCAN single point with density of states (4 atoms, 605 k-points, 3,600-point k-mesh for the density of states): 16 s on 4 vCPUs (AMD EPYC)."]}}